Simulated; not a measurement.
{"formula": "C16H15F3N2S", "space_group": "P-1", "property": "relaxed structure and formation energy", "method": {"name": "r²SCAN+rVV10", "program": "dft", "known_error": "On molecular and organic crystals with hydrogen in our tests, none with a Hubbard U, it put 14 formation energies 0.1 eV per atom below their measured enthalpies, and made volumes 5% too small, on average. Its competing phases and elements may have used any of our builds. Put on one zero, their energies agreed within 0.13 meV per atom in nine of ten, but about one magnetic run in fifty ended in another state."}, "notes": ["DFT took every step of the relaxation. No distortion of lower symmetry was looked for, except any that an order of spins or orbitals brings, so the crystal may be unstable against one.", "The hull is built from a list of measured and predicted phases of these elements, in the same method. Most of those were relaxed by a learned potential and then loosely by DFT, which in a few left the potential's cell as it was.", "The formation energy leaves out zero-point energy, which matters with so much hydrogen, and in our tests those of compounds rich in N–H bonds lay 0.06 to 0.19 eV per atom below their measured enthalpies.", "The cohesive energy is relative to free atoms, and not to free molecules.", "An organic compound can lie far above the hull and still keep, since its bonds change only over high barriers.", "The groups are judged by their atoms' distances, and leave out bonds to metals.", "A label such as C1 counts that element's sites, in the structure's order.", "The formation energy is relative to graphite, H₂ molecules, N₂ molecules, orthorhombic S₈ and F₂ molecules.", "Our list of phases has no other structure of this formula, so none was compared.", "In a crystal of molecules, the gap in r²SCAN+rVV10 was typically 35 to 45% narrower than by G₀W₀ in our tests."], "caution": "Some of these results are doubtful; see the notes after them.", "structure": {"cell": {"a": 6.509, "b": 6.993, "c": 16.333, "alpha": 76.07, "beta": 82.63, "gamma": 94.58}, "sites": [["C", "2i", 0.0583, 0.2963, 0.2424], ["C", "2i", 0.0166, 0.6351, 0.8338], ["C", "2i", 0.0203, 0.8549, 0.1661], ["C", "2i", 0.0483, 0.8249, 0.2508], ["C", "2i", 0.0697, 0.7345, 0.6798], ["C", "2i", 0.2321, 0.6183, 0.4169], ["C", "2i", 0.2231, 0.5958, 0.8309], ["C", "2i", 0.1907, 0.9144, 0.1013], ["C", "2i", 0.2468, 0.8565, 0.2723], ["C", "2i", 0.2738, 0.8325, 0.3641], ["C", "2i", 0.3066, 0.531, 0.9134], ["C", "2i", 0.2776, 0.6966, 0.6775], ["C", "2i", 0.3538, 0.6234, 0.7539], ["C", "2i", 0.3893, 0.9441, 0.1218], ["C", "2i", 0.4168, 0.9158, 0.2069], ["C", "2i", 0.4217, 0.3236, 0.4303], ["H", "2i", 0.0851, 0.219, 0.6986], ["H", "2i", 0.1348, 0.167, 0.85], ["H", "2i", 0.0116, 0.7906, 0.6202], ["H", "2i", 0.0827, 0.3847, 0.1057], ["H", "2i", 0.0786, 0.5517, 0.4111], ["H", "2i", 0.1661, 0.9163, 0.3944], ["H", "2i", 0.2168, 0.2598, 0.2408], ["H", "2i", 0.2329, 0.6107, 0.4845], ["H", "2i", 0.1676, 0.9375, 0.0352], ["H", "2i", 0.4315, 0.892, 0.3685], ["H", "2i", 0.3797, 0.8868, 0.5593], ["H", "2i", 0.5102, 0.5838, 0.3427], ["H", "2i", 0.4285, 0.055, 0.7772], ["H", "2i", 0.5146, 0.5953, 0.7536], ["H", "2i", 0.477, 1.0082, 0.9282], ["N", "2i", 0.3926, 0.5057, 0.3879], ["N", "2i", 0.4076, 0.7551, 0.598], ["S", "2i", 0.2545, 0.1932, 0.5175], ["F", "2i", 0.2341, 0.3415, 0.956], ["F", "2i", 0.2494, 0.6437, 0.967], ["F", "2i", 0.5157, 0.5423, 0.9023]], "relaxed_in": "r²SCAN+rVV10", "before_relaxation": {"source": "a measured one from the Crystallography Open Database", "space_group": "P-1", "cell": {"a": 6.978, "b": 7.298, "c": 16.064, "alpha": 77.05, "beta": 83.61, "gamma": 86.08}, "sites": [["C", "2i", 0.0289, 0.3222, 0.2689], ["C", "2i", 0.0311, 0.6109, 0.811], ["C", "2i", 0.068, 0.8853, 0.1605], ["C", "2i", 0.0769, 0.8445, 0.2476], ["C", "2i", 0.1013, 0.7261, 0.66], ["C", "2i", 0.2219, 0.617, 0.4216], ["C", "2i", 0.225, 0.5946, 0.8201], ["C", "2i", 0.232, 0.941, 0.1084], ["C", "2i", 0.2441, 0.8612, 0.2824], ["C", "2i", 0.2475, 0.8202, 0.3776], ["C", "2i", 0.2936, 0.53, 0.9067], ["C", "2i", 0.2966, 0.7102, 0.6692], ["C", "2i", 0.3582, 0.6439, 0.7494], ["C", "2i", 0.397, 0.967, 0.1405], ["C", "2i", 0.405, 0.92, 0.2294], ["C", "2i", 0.4137, 0.3194, 0.4329], ["H", "2i", 0.0329, 0.1953, 0.7161], ["H", "2i", 0.046, 0.1248, 0.8625], ["H", "2i", 0.0582, 0.7693, 0.606], ["H", "2i", 0.0585, 0.4229, 0.1414], ["H", "2i", 0.1027, 0.576, 0.4074], ["H", "2i", 0.1459, 0.8965, 0.4014], ["H", "2i", 0.1603, 0.3093, 0.2752], ["H", "2i", 0.2129, 0.6045, 0.4833], ["H", "2i", 0.2295, 0.962, 0.0492], ["H", "2i", 0.3696, 0.8579, 0.3905], ["H", "2i", 0.4, 0.88, 0.567], ["H", "2i", 0.466, 0.553, 0.357], ["H", "2i", 0.4802, 0.0712, 0.7477], ["H", "2i", 0.4895, 0.6322, 0.756], ["H", "2i", 0.4965, 0.9846, 0.896], ["N", "2i", 0.3832, 0.4984, 0.3954], ["N", "2i", 0.4284, 0.7741, 0.5966], ["S", "2i", 0.2646, 0.2087, 0.5164], ["F", "2i", 0.2316, 0.3688, 0.9477], ["F", "2i", 0.2335, 0.6414, 0.9576], ["F", "2i", 0.4802, 0.5142, 0.9066]]}}, "values": {"formation_energy_eV_per_atom": -0.238, "energy_above_hull_meV_per_atom": 226, "cohesive_energy_eV_per_atom": 4.93, "band_gap_eV": 3.47, "gap_is_direct": false, "least_direct_gap_eV": 3.53, "density_g_per_cm3": 1.52, "volume_Å3_per_atom": 9.61, "magnetic_order": "none", "covalent_groups_of_non_metals_per_formula_unit": {"C16H15F3N2S": 1}, "dimensions_of_bonding": 0, "is_polar": false, "nearest_neighbours_Å": {"H–N": 1.01, "C–H": 1.08, "C–F": 1.34, "C–N": 1.34, "C–C": 1.39, "C–S": 1.69}, "neighbours": {"C1, C2, C3, C4, C5, C8, C13, C14 and C15": "1 H at 1.08 to 1.09 Å and 2 C at 1.39 to 1.40 Å (C–C–C 119 to 121°)", "C6": "2 H at 1.09 Å (107° apart), 1 N at 1.46 Å and 1 C at 1.52 Å (N–C–C 109°)", "C7 and C9": "3 C at 1.39 to 1.50 Å", "C10": "2 H at 1.09 Å (107° apart) and 2 C at 1.50 and 1.52 Å (C–C–C 113°)", "C11": "3 F (1 at 1.34 and 2 at 1.35 Å) and 1 C at 1.50 Å", "C12": "2 C at 1.40 Å and 1 N at 1.41 Å", "C16": "2 N at 1.34 and 1.36 Å (118° apart) and 1 S at 1.69 Å", "H1, H2, H3, H4, H5, H6, H7, H8, H9, H10, H13, H14 and H15": "1 C at 1.08 to 1.09 Å", "H11": "1 N at 1.03 Å, facing 1 S at 2.33 Å (N–H···S 160°)", "H12": "1 N at 1.01 Å", "N1 and N2": "1 H at 1.01 to 1.03 Å and 2 C at 1.34 to 1.46 Å (C–N–C 124 to 129°)", "S": "1 C at 1.69 Å", "F1, F2 and F3": "1 C at 1.34 to 1.35 Å"}, "lowest_mixture_of_other_formulas": [{"formula": "C", "share_of_atoms": 0.392}, {"formula": "NH4HF2", "space_group": "Pmna", "share_of_atoms": 0.216, "formation_energy_eV_per_atom": -1.183, "structure_is_from": "the Materials Project"}, {"formula": "CH4", "space_group": "I-43m", "share_of_atoms": 0.203, "formation_energy_eV_per_atom": -0.258, "structure_is_from": "the Materials Project"}, {"formula": "NH4F", "space_group": "P-43m", "share_of_atoms": 0.162, "formation_energy_eV_per_atom": -0.962, "structure_is_from": "our own calculations"}, {"formula": "S", "share_of_atoms": 0.027}], "energy_above_that_mixture_meV_per_atom": 226}, "measured": ["Measured at an unlisted temperature: a = 6.978 Å, b = 7.298 Å, c = 16.064 Å, α = 77.05°, β = 83.61° and γ = 86.08° (Chopra et al., Acta Crystallographica E, 2004; COD 2204569). The relaxed volume is 10.2% smaller. In the measured cell, the relaxed fractional coordinates put the farthest atom 0.78 Å from its measured place. One C atom's 3 nearest F in the measured crystal lie at a mean of 1.30 Å, and in the relaxed one the same atoms lie at a mean of 1.35 Å. Either the calculation or the measurement may be at fault, since published coordinates are often much less sure than the cell."], "notes_on_the_results": {"notes": ["The crystal's relaxation moved far from the starting structure.", "Its volume ends 10% smaller and its cell's a ends 7% shorter than in the measured structure from which it began. The calculation leaves out thermal and zero-point expansion.", "The strongest bonds, judged by their lengths, form separate C₁₆H₁₅N₂SF₃ groups, and the shortest contact between those is H–H at 1.97 Å. Between atoms other than H it is F–F at 2.90 Å.", "Started from a learned potential's guess instead, DFT ends with 46 of the 74 atoms over 0.15 Å from the places that are given, by up to 1.15 Å for H, in a cell that is strained by up to 8%. That is 10 meV lower for all 74 atoms together, though on another k-mesh.", "The NH₄F in the mixture lies 11 meV per atom below a measured form, which is in space group P6_3mc (COD 2107259).", "No moments survive from a start with parallel spins.", "The band gap is indirect, from the zone-boundary point k = (0, 0.5, 0) to the zone-boundary point k = (−0.5, 0.5, 0.5). The least direct gap lies at the zone-boundary point k = (0, 0.5, 0). Here k is in the reciprocal axes of the conventional cell."]}, "run_times": {"relaxation_and_ground_state": ["The learned potential PET-MAD, first guess at the structure, which DFT may not use (74 atoms): 54 s on 4 vCPUs (Intel Xeon).", "r²SCAN+rVV10 single point, 2 runs (74 atoms, spin-polarised): 27 s (18 k-points) and 35 s (16 k-points) on 16 vCPUs (Intel Xeon).", "r²SCAN+rVV10 relaxation, 7 runs (74 atoms): from 11 s (12 k-points, 2 steps) to 92 s (18 k-points, 17 steps) on 16 vCPUs, summing to 4.7 min.", "r²SCAN+rVV10 single point with band energies, 3 runs (74 atoms, 16 k-points): from 21 s (bands at 15 k-points) to 45 s (bands at 72 k-points) on 16 vCPUs (Intel Xeon), summing to 1.7 min.", "Together these used 2.0 vCPU-hours."]}}